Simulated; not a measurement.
{"formula": "V5P3", "space_group": "P6_3/mcm", "property": "a calculation that gave no result", "of": {"calculation": "magnetocrystalline anisotropy", "settings": {"functional": "r2SCAN", "self-consistent": false}}, "method": {"name": "magnetocrystalline anisotropy, for the crystal as relaxed in r²SCAN", "program": "dft"}, "caution": "The crystal's structure or ground state is in some doubt; see the notes after the results.", "structure": {"cell": {"a": 6.923, "c": 4.787}, "sites": [["V", "4d", "1/3", "2/3", 0], ["V", "6g", 0.2552, 0, 0.25], ["P", "6g", 0.6139, 0, 0.25]], "relaxed_in": "r²SCAN", "starting_structure": "a calculated one from the Materials Project"}, "ground_state": {"method": "r²SCAN", "program": "dft", "energy_above_hull_meV_per_atom": 63, "magnetic_order": "ferrimagnetic", "kind_of_order_is_decided_in_this_method": false}, "notes_on_the_results": {"notes": ["The anisotropy is not settled, since the spins' response to spin–orbit coupling comes out unstable. An unstable response may be the method's fault, or the calculated collinear order may be no minimum.", "The remaining notes are on the crystal's structure and ground state.", "The magnetic order is undecided, since the lowest states are too close to rank with confidence. DFT often gives a metal weak moments that the real one lacks, so this one's may not be real."]}, "run_times": {"this_calculation": ["r²SCAN single point with force-theorem magnetic anisotropy, stopped by an error, 3 runs (16 atoms, 256 k-points, spin-polarised): 60 s to 3.1 min each on 16 vCPUs (AMD EPYC), summing to 5.1 min."]}}